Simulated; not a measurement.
{"series": "The (012) twin boundary in monoclinic crystals", "what_changes": "the crystal", "about": "These values are gathered from the members' own records, and the series may have further members that aren't given here. A pair of members is compared in the methods that have both. The methods disagree on it if two put it in opposite orders, each by more than any stated margin, and it's otherwise too close to tell if one is within that margin. Signs are counted likewise. A percentage is null where the mean size is within the margin. Agreement between methods doesn't show that they're right.", "quantities": [{"quantity": "the boundary's energy, in J/m²"}, {"quantity": "the work of separation, in J/m²"}, {"quantity": "the excess volume, in Å³/Å²", "methods_and_checks": [{"for": ["HfO2"], "about": "DFT at 0 K in the DFT code, on the lowest form that a search with potentials found, but for any that was set aside. r²SCAN relaxed it, and HSE06 and PBEsol are single points, scaled to their own bulk volumes. The boundary has the crystal's own composition. The parted faces keep the boundary's repeat, or a small multiple of it, with no larger reconstruction, and may keep part of the boundary. A larger repeat or a further search may find a weaker cut. Too few measurements could be compared to pass or fail our energies of oxides' boundaries. The mean error of r²SCAN was 0.83 J/m² for 2 loosely measured polycrystals, MgO and Al₂O₃ (45% of their size). Two or three ordered boundaries stood for each."}, {"for": ["ZrO2"], "about": "DFT at 0 K in the DFT code, on the lowest form that a search with potentials found, but for any that was set aside. r²SCAN relaxed it, and HSE06 and PBEsol are single points, scaled to their own bulk volumes. The boundary has the crystal's own composition. The parted faces keep the boundary's repeat, with no larger reconstruction, and may keep part of the boundary. A larger repeat or a further search may find a weaker cut. Too few measurements could be compared to pass or fail our energies of oxides' boundaries. The mean error of r²SCAN was 0.83 J/m² for 2 loosely measured polycrystals, MgO and Al₂O₃ (45% of their size). Two or three ordered boundaries stood for each."}], "members": [{"member": "HfO2", "note": "Few or none of the search's random starts led straight to this form, so a lower one may well exist. The grains are distorted even in their middles (an atom's neighbours lie up to 0.25 Å from their places), so the two boundaries interact. 74% of the cell's atoms fit neither grain, so this is a wide layer, perhaps of another phase, whose energy needn't be a sharp boundary's and may depend on the cell.", "r²SCAN": 0.61}, {"member": "ZrO2", "note": "Few or none of the search's random starts led straight to this form, so a lower one may well exist. The grains are distorted even in their middles (an atom's neighbours lie up to 0.26 Å from their places), so the two boundaries interact. ", "r²SCAN": 0.44}]}]}